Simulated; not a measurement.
{"material": "amorphous In₂O₃", "defect": "Se in place of In", "method": "These results are calculated by density functional theory, in the hybrid HSE06 unless a key names another functional. The film is modelled by 6 periodic cells, with no surface, which were chosen from 8 for a low energy and a wide gap. First the learned potential PET-MAD-S 1.6 quenched them from the melt at about 60 K/ps, with springs to keep hot anions from pairing. r²SCAN then aged each by keeping whichever of over 100 local disturbances lowered it, and r²SCAN+rVV10 relaxed it to zero stress. Plain r²SCAN then relaxed its atoms once more. Each site is a random In atom of a cell. The film only relaxes about the defect, and isn't melted or annealed with it, so an impurity that was there during growth may be bonded otherwise. Our plane-wave PAW DFT code relaxed each charge at fixed volume and spin, first in r²SCAN (500 eV) from distorted starts and from the neighbouring charges' structures, and then in HSE06 (450 eV) from the best of those, at the k-point (¼, ¼, ¼), with Γ too for the band edges. Spin–orbit coupling and zero-point motion are left out. Charged cells have Kumagai and Oba's correction, and vertical levels that of Gake et al., both in our own code, with the film's dielectric constants from perturbation theory in r²SCAN, at Γ in one to three of its cells.", "known_error": "In our tests, mostly on vacancies, H and main-group guests in oxides and nitrides, a site's thermodynamic level in HSE06 moved by 0.05 eV in VASP at the same structures (root mean square), by 0.2 in a cell four times as large, and by 0.2 with 60% more starts, which moved a mean of six sites by 0.1. Most hardly moved, and a few by 1 eV or more. Those starts moved HSE06's vertical levels by 0.4 eV, and formation energies in both HSE06 and r²SCAN by 0.2, apart from two sites in Si₃N₄. Where we compared them, HSE06's gaps of such cells lay from about 1.5 eV under measured ones (SiO₂ and AlN) to about 1 over (Nb₂O₅), so whether a level near an edge is in a real film's gap isn't settled.", "check_against_measurements": "In HSE06, eleven vertical levels in amorphous oxides were 0.9 eV from measured absorption, photoemission and detrapping energies (root mean square), which misses our bar of 0.6, though an absorption also has the attraction that these leave out. The error in a change was 1.2 eV, against 2.1 for predicting none. HSE06's thermodynamic levels in two silicate glasses failed against redox potentials in melts: under 80% of pairs were in order, and changes were worse than predicting none. A melt compensates each charge and these cells don't, and the errors follow the defect's charge, by about 1 eV for each unit.", "definitions": "A level is the Fermi level at which two relaxed charges are equal in energy, whatever barrier lies between them. A vertical level keeps the atoms of its first charge, and has no attraction between electron and hole. Each method's edges are its own highest filled and lowest empty levels of the same cell with nothing added. They can be tail states, and they and the film's own traps can lie on the miscoordinated atoms that a fast quench leaves. U is the level at which a charge gains an electron less that at which it loses one. It is given only at sites where every carrier is on or beside the defect, and the spin on the Se changes in both steps with no bond between anions made or broken, so its mean needn't be the difference of the mean levels. A carrier counts as spread if under about half of it lies in a sphere of 15 atoms' volume. So small a cell can't hold a shallow, hydrogen-like state. A state with no unpaired electron is spin-restricted. Each method has its own state of each charge, which is the lowest that it found, except that one with a spread carrier has to be 0.7 eV lower to count, and one with a carrier trapped elsewhere 0.5 eV. Charges that weren't tried can be lower, as the film itself can trap further carriers. A bond is any contact within 0.45 Å of the covalent radii's sum that no third atom bridges at over 80°. Formation energies have the Fermi level at the method's own valence edge, and exchange atoms with trigonal Se and tetragonal In. They leave out what the glass itself gained, where undoing the defect shows a gain. If the Se held all the change, its formal valence would be the charge plus 3. An atom's spin or share is that in its Voronoi cell.", "charges_tried": ["+3", "+2", "+1", "0"], "site": "6 of 6", "place_angstrom": [2.17, 7.76, 7.84], "bonds_of_the_In_that_was_there_in_r2scan": "O at 2.09, O at 2.12, O at 2.13, O at 2.21, O at 2.23, O at 2.31 Å", "the_host_cells_atoms_by_number_of_bonds_in_r2scan": {"In": {"4": 2, "5": 14, "6": 26}, "O": {"3": 18, "4": 45}}, "structure_before_relaxing_made_from_the_r2scan_host": {"lattice_angstrom": [[11.259, -0.035, -0.654], [-0.027, 11.028, 0.091], [-0.638, 0.089, 11.024]], "positions_angstrom": {"In1": [0.72, 10.88, 9.2], "In2": [7.15, 8.45, 10.65], "In3": [4.49, 6.58, 10.65], "In4": [0.12, 1.04, 3.7], "In5": [6.17, 4.48, 4.5], "In6": [6.63, -0.08, 4.91], "In7": [7.61, 6.42, 7.94], "In8": [10.41, 7.83, 2.29], "In9": [1.18, 4.99, 9.66], "In10": [8.27, 10.17, 2.39], "In11": [10.81, 8.02, 9.07], "In12": [3.63, 9.6, 10.62], "In13": [7.71, 7.74, 4.87], "In14": [8.23, 2.53, 2.06], "In15": [1.79, 7.67, 4.61], "In16": [1.99, 6.27, 1.59], "In17": [2.97, 4.67, 5.1], "In18": [6.49, 0.82, 10.46], "In19": [0.87, 2.53, 6.79], "In20": [9.32, 2.75, 8.66], "In21": [5.06, 8.12, 2.64], "In22": [4.71, 7.29, 5.83], "In23": [-0.7, 5.95, 6.53], "In24": [1.87, 10.05, 2.02], "In25": [1.62, 2.41, 0.79], "In26": [3.01, 10.61, 6.04], "In27": [4.08, 4.63, 8.11], "In28": [4.63, 3.55, 1.15], "In29": [5.5, 9.62, 8.06], "In30": [9.04, 2.07, 5.19], "In31": [10.31, 10.77, -0.1], "In32": [6.56, 4.09, 10.12], "In33": [7.63, 5.96, 1.83], "In34": [10.71, 9.65, 5.24], "In35": [3.25, 1.99, 3.69], "In36": [8.71, 10.1, 7.73], "In37": [10.16, 5.12, -0.29], "In38": [6.27, 1.98, 7.12], "In39": [0.11, 4.35, 3.65], "In40": [3.28, 1.84, 8.97], "In41": [5.28, 0.47, 1.94], "O42": [10.8, 5.76, 1.65], "O43": [1.98, 3.65, 8.28], "O44": [2.46, 2.71, 5.44], "O45": [6.4, 7.57, 1.16], "O46": [0.03, 9.66, 11.04], "O47": [4.36, 3.42, 9.99], "O48": [8.71, 8.06, 8.79], "O49": [2.01, 0.73, 7.52], "O50": [0.33, 6.61, 8.25], "O51": [1.97, 5.71, 3.6], "O52": [1.72, 1.25, 10.27], "O53": [8.78, 3.69, 0.42], "O54": [10.75, 9.52, 7.48], "O55": [9.86, 0.67, 8.89], "O56": [3.73, 7.26, 1.06], "O57": [8.85, 0.79, 0.81], "O58": [7.88, 0.71, 6.55], "O59": [6.47, 7.98, 6.83], "O60": [3.58, 1.78, 1.6], "O61": [7.17, 2.28, 9.05], "O62": [5.83, 5.66, 8.89], "O63": [2.01, 9.12, 9.42], "O64": [6.0, 6.63, 4.13], "O65": [10.35, 10.03, 3.13], "O66": [0.6, 0.63, 1.64], "O67": [1.29, 2.82, 2.88], "O68": [7.2, 10.22, 9.25], "O69": [0.07, 6.41, 10.91], "O70": [4.99, 0.82, 3.92], "O71": [8.54, 7.45, 2.99], "O72": [7.96, 0.91, 3.56], "O73": [4.39, 3.87, 3.46], "O74": [1.46, 9.16, 6.14], "O75": [-1.11, 3.02, 7.43], "O76": [10.92, 0.86, 5.14], "O77": [4.58, 0.19, 9.49], "O78": [11.7, 4.45, 5.03], "O79": [3.84, 8.84, 7.1], "O80": [8.66, 9.43, 5.66], "O81": [3.89, 9.91, 1.58], "O82": [-0.4, 3.61, 10.58], "O83": [6.63, 9.36, 3.66], "O84": [3.76, 8.4, 4.26], "O85": [5.19, 0.07, 6.49], "O86": [10.0, 2.68, 3.29], "O87": [10.95, 7.44, 4.43], "O88": [6.58, 10.27, 0.96], "O89": [7.65, 4.31, 3.07], "O90": [8.5, 6.41, -0.04], "O91": [9.36, 9.09, 0.81], "O92": [2.63, 6.5, 6.2], "O93": [7.21, 3.11, 5.65], "O94": [1.22, 8.18, 2.58], "O95": [2.67, 4.4, 0.62], "O96": [8.54, 6.17, 6.06], "O97": [4.43, 2.69, 7.41], "O98": [2.13, 0.1, 3.97], "O99": [5.13, 8.39, 9.74], "O100": [6.36, 2.08, 1.05], "O101": [3.0, 6.17, 9.16], "O102": [8.54, 4.75, 8.85], "O103": [4.83, 5.14, 6.11], "O104": [6.05, 4.98, 0.72], "Se105": [2.17, 7.76, 7.84]}}, "gap_in_hse06_ev": 1.91, "gap_in_r2scan_ev": 0.88, "levels": [{"charges": "+3/+2", "above_valence_edge_in_hse06_ev": 1.47, "below_conduction_edge_in_hse06_ev": 0.44, "above_valence_edge_in_r2scan_ev": 0.41}, {"charges": "+2/+1", "above_valence_edge_in_hse06_ev": 0.33, "below_conduction_edge_in_hse06_ev": 1.59, "above_valence_edge_in_r2scan_ev": -0.36}, {"charges": "+1/0", "above_valence_edge_in_hse06_ev": 3.13, "below_conduction_edge_in_hse06_ev": -1.22, "above_valence_edge_in_r2scan_ev": 2.21, "notes_on_hse06": ["Here it lies above the conduction edge, so charge 0 is at best metastable."]}, {"charges": "+3/+1", "above_valence_edge_in_hse06_ev": 0.9, "below_conduction_edge_in_hse06_ev": 1.01, "above_valence_edge_in_r2scan_ev": 0.02}], "vertical_levels": [{"from_charge": "+2", "to_charge": "+3", "above_valence_edge_in_hse06_ev": -0.29, "below_conduction_edge_in_hse06_ev": 2.2, "notes_on_hse06": ["Here it lies within the valence band."]}, {"from_charge": "+2", "to_charge": "+1", "above_valence_edge_in_hse06_ev": 1.76, "below_conduction_edge_in_hse06_ev": 0.15}, {"from_charge": "0", "to_charge": "+1", "above_valence_edge_in_hse06_ev": 0.94, "below_conduction_edge_in_hse06_ev": 0.97}], "u_by_charge_in_hse06_ev": {"+2": -1.14, "+1": 2.8}, "states_in_hse06": [{"charge": "+3", "unpaired_electrons": 0, "lowest_of_the_charges_tried_at_fermi_levels": "below 0.90 eV", "formation_energy_in_r2scan_ev": 2.09, "correction_included_in_hse06_ev": 0.64, "bonds_of_the_added_Se": "O at 1.73, O at 1.76, O at 1.77, O at 1.81, O at 1.83, O at 2.00 Å", "other_minima": [{"uncorrected_energy_over_this_in_hse06_ev": 1.11, "unpaired_electrons": 2, "carriers": "some trapped elsewhere in the film"}], "unpaired_electrons_tried_in_either_method": [0, 2], "starts": {"HSE06": 2, "r²SCAN": 12}, "largest_force_ev_per_angstrom": 0.035, "relaxed_positions_of_atoms_that_moved_over_0.15_angstrom": {"In1": [0.51, 11.17, 9.18], "In2": [7.03, 8.55, 10.91], "In10": [8.38, 10.32, 2.46], "In11": [11.0, 8.15, 8.95], "In12": [3.39, 9.3, 10.63], "In13": [7.87, 7.66, 4.83], "In15": [1.92, 7.75, 4.56], "In17": [2.88, 4.59, 4.93], "In21": [5.2, 8.15, 2.77], "In22": [4.86, 7.18, 5.9], "In23": [-0.57, 6.1, 6.38], "In26": [2.91, 10.77, 6.11], "In27": [4.03, 4.5, 8.03], "In29": [5.43, 9.54, 8.18], "In33": [7.68, 5.8, 1.75], "In36": [8.64, 9.97, 7.69], "O42": [11.02, 5.81, 1.51], "O45": [6.36, 7.43, 1.3], "O46": [0.26, 9.78, 10.93], "O48": [8.92, 8.08, 8.72], "O50": [0.58, 7.0, 7.95], "O51": [2.09, 5.86, 3.57], "O52": [1.61, 1.45, 10.22], "O53": [8.71, 3.93, 0.55], "O54": [10.75, 9.74, 7.43], "O56": [3.62, 7.31, 0.67], "O58": [7.72, 0.59, 6.53], "O63": [1.97, 8.74, 9.07], "O64": [6.11, 6.57, 4.28], "O69": [0.09, 6.42, 10.68], "O71": [8.76, 7.05, 3.04], "O74": [1.7, 9.03, 6.42], "O77": [4.41, -0.01, 9.61], "O79": [3.84, 8.26, 7.45], "O83": [6.79, 9.29, 3.68], "O84": [3.91, 8.32, 4.37], "O85": [4.99, -0.26, 6.47], "O87": [11.11, 7.64, 4.39], "O88": [6.73, 10.22, 1.03], "O89": [7.51, 4.2, 3.04], "O90": [8.44, 6.52, -0.14], "O92": [2.44, 6.58, 6.33], "O96": [8.73, 6.25, 6.17], "O97": [4.44, 2.52, 7.45], "O101": [2.87, 6.31, 8.86], "O103": [4.6, 5.08, 6.05], "Se105": [2.26, 7.62, 7.74]}}, {"charge": "+2", "unpaired_electrons": 1, "carriers": "on or beside the defect", "formation_energy_in_r2scan_ev": 2.5, "correction_included_in_hse06_ev": 0.29, "bonds_of_the_added_Se": "O at 1.71, O at 1.77, O at 1.83, O at 1.86, O at 2.22 Å", "atoms_with_most_spin": [{"atom": "Se105", "spin": 0.23}, {"atom": "O63", "spin": 0.19, "from_the_added_atom_angstrom": 1.9, "bonds": "Se at 1.86, In at 2.14, In at 2.39 Å"}, {"atom": "O50", "spin": 0.19, "from_the_added_atom_angstrom": 2.2, "bonds": "In at 2.09, In at 2.21, Se at 2.22, In at 2.25 Å"}, {"atom": "O92", "spin": 0.17, "from_the_added_atom_angstrom": 1.8, "bonds": "Se at 1.83, In at 2.22, In at 2.35, In at 2.49 Å"}], "other_minima": [{"uncorrected_energy_over_this_in_hse06_ev": 0.05, "unpaired_electrons": 1}], "unpaired_electrons_tried_in_either_method": [1], "starts": {"HSE06": 2, "r²SCAN": 13}, "largest_force_ev_per_angstrom": 0.04, "relaxed_positions_of_atoms_that_moved_over_0.15_angstrom": {"In1": [0.56, 11.07, 9.2], "In2": [7.08, 8.54, 10.86], "In11": [10.97, 8.07, 9.0], "In12": [3.46, 9.36, 10.68], "In22": [4.85, 7.2, 5.88], "In26": [2.9, 10.9, 6.02], "In33": [7.71, 5.82, 1.78], "O45": [6.41, 7.46, 1.28], "O46": [0.18, 9.75, 10.97], "O48": [8.87, 8.08, 8.75], "O53": [8.73, 3.89, 0.55], "O56": [3.72, 7.32, 0.86], "O58": [7.73, 0.58, 6.53], "O63": [1.98, 8.73, 9.27], "O64": [6.1, 6.57, 4.27], "O71": [8.69, 7.18, 3.02], "O74": [1.62, 9.29, 6.09], "O77": [4.45, 0.03, 9.59], "O79": [3.8, 8.33, 7.44], "O84": [3.89, 8.27, 4.34], "O85": [4.98, -0.21, 6.46], "O92": [2.5, 6.53, 6.36], "O97": [4.45, 2.51, 7.45], "O101": [2.97, 6.3, 8.96], "O103": [4.66, 5.08, 6.09], "Se105": [2.34, 7.55, 7.88]}}, {"charge": "+1", "unpaired_electrons": 0, "carriers": "on or beside the defect", "lowest_of_the_charges_tried_at_fermi_levels": "above 0.90 eV", "formation_energy_in_r2scan_ev": 2.13, "correction_included_in_hse06_ev": 0.07, "bonds_of_the_added_Se": "O at 1.69, O at 1.74, O at 1.78 Å", "unpaired_electrons_tried_in_either_method": [0, 2], "starts": {"HSE06": 1, "r²SCAN": 18}, "largest_force_ev_per_angstrom": 0.033, "relaxed_positions_of_atoms_that_moved_over_0.15_angstrom": {"In2": [7.28, 8.4, 10.59], "In3": [4.65, 6.61, 10.67], "In6": [6.48, -0.03, 4.88], "In12": [3.95, 9.62, 10.8], "In16": [2.14, 6.31, 1.6], "In26": [2.89, 10.93, 5.96], "In33": [7.76, 6.01, 1.89], "In35": [3.18, 2.12, 3.59], "O42": [10.36, 5.74, 1.83], "O50": [0.07, 6.38, 8.46], "O53": [8.86, 3.54, 0.34], "O58": [7.71, 0.62, 6.52], "O63": [2.33, 9.0, 9.44], "O69": [0.03, 6.43, 11.11], "O70": [4.94, 0.98, 3.92], "O71": [8.55, 7.65, 3.01], "O74": [1.6, 9.35, 6.02], "O75": [-1.16, 2.87, 7.47], "O79": [3.83, 8.42, 7.44], "O84": [3.84, 8.26, 4.3], "O85": [4.96, -0.17, 6.41], "O98": [2.12, 0.23, 3.87], "O99": [5.28, 8.39, 9.76], "O101": [3.01, 6.44, 9.11], "Se105": [2.42, 7.83, 8.16]}}, {"charge": "0", "unpaired_electrons": 1, "carriers": "on or beside the defect", "formation_energy_in_r2scan_ev": 4.34, "bonds_of_the_added_Se": "O at 1.73, O at 1.77 Å", "atoms_with_most_spin": [{"atom": "Se105", "spin": 0.58}, {"atom": "O101", "spin": 0.15, "from_the_added_atom_angstrom": 2.5, "bonds": "In at 2.08, In at 2.12, In at 2.16 Å"}], "other_minima": [{"uncorrected_energy_over_this_in_hse06_ev": -0.44, "unpaired_electrons": 1, "carriers": "some spread over the cell"}], "unpaired_electrons_tried_in_either_method": [1], "starts": {"HSE06": 2, "r²SCAN": 16}, "largest_force_ev_per_angstrom": 0.015, "relaxed_positions_of_atoms_that_moved_over_0.15_angstrom": {"In12": [3.97, 9.71, 10.77], "In26": [2.95, 10.83, 5.96], "In35": [3.2, 2.13, 3.63], "O42": [10.54, 5.73, 1.79], "O50": [0.1, 6.39, 8.44], "O63": [2.32, 9.21, 9.43], "O69": [0.05, 6.41, 11.07], "O74": [1.49, 9.41, 5.87], "O79": [3.7, 8.86, 7.23], "O85": [5.08, -0.01, 6.44], "O98": [2.15, 0.23, 3.87], "O101": [3.05, 5.99, 9.36], "Se105": [2.4, 8.08, 8.07]}}]}